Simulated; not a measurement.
{"formula": "CoSb2O6", "space_group": "P4_2/mnm", "property": "sound speeds, the Debye temperature, and rough estimates of the thermal conductivity", "method": {"name": "Christoffel's equation for sound, starting from the crystal as relaxed in r²SCAN", "program": "dft", "run_in": "r²SCAN", "by_quantity": ["Debye temperature, longitudinal speed of sound, transverse speed of sound: r²SCAN, from the elastic constants"], "in_general": "The elastic constants, from strained cells in the ground state's own method, give the speeds and the Debye temperature. Cahill's model gives the conductivity of a glass, and Slack's formula a rough one for the crystal, with no scattering calculated and the anharmonicity guessed from Poisson's ratio. In our test on 51 measured crystals, with r²SCAN's elastic constants, Slack's was typically off by a factor of 2.6, either way. The ground state's own program gives the stresses. Our own scripts fit the elastic constants to them, and apply the published formulas."}, "caution": "Some of these results are doubtful; see the notes after them.", "values": {"longitudinal_sound_speed_of_a_polycrystal_in_km/s": 7.12, "shear_sound_speed_of_a_polycrystal_in_km/s": 3.87, "Debye_mean_of_the_sound_speeds_in_km/s": 4.23, "highest_sound_speed_in_any_direction_in_km/s": 8.02, "lowest_sound_speed_in_any_direction_in_km/s": 2.64, "acoustic_impedance_of_a_polycrystal_in_MRayl": 46.5, "Debye_temperature_from_the_elastic_constants_in_K": 562, "least_lattice_thermal_conductivity_at_300_K_by_Cahill's_model_in_W/(m_K)": 1.31, "lattice_thermal_conductivity_at_300_K_by_Slack's_formula_in_W/(m_K)": 9.1}, "structure": {"cell": {"a": 4.662, "c": 9.328}, "sites": [["Co", "2a", 0, 0, 0], ["Sb", "4e", 0, 0, 0.3323], ["O", "4f", 0.3091, 0.3091, 0], ["O", "8j", 0.302, 0.302, 0.3276]], "relaxed_in": "r²SCAN", "starting_structure": "a measured one from the Crystallography Open Database"}, "notes_on_the_results": {"notes": ["Sound, from the elastic constants by the DFT code's r²SCAN: in a polycrystal 7.12 km/s lengthwise and 3.87 in shear, from a bulk modulus of 201 GPa, a shear modulus of 97.8 GPa and a density of 6.53 g/cm³. Its acoustic impedance is 46.5 MRayl.", "The three waves' speeds in km/s are 6.27, 5.40 and 3.81 along a; 8.02, 3.81 and 3.81 along c. Over all directions they range from 2.64 to 8.02.", "Debye temperature: 562 K, from a mean speed of 4.23 km/s, which is over the single crystal's directions and weights the slowest waves most.", "Cahill's model gives 1.31 W/(m K) at 300 K for the conductivity that its lattice would have as a glass, which is roughly the least that it could have.", "Slack's formula gives 9.1 W/(m K) at 300 K, for 18 atoms in the primitive cell and a Grüneisen parameter of 1.71, which is only guessed from Poisson's ratio, 0.29. No scattering of phonons was calculated.", "The constants are rough, as a strained cell's electrons converged only loosely."], "on_the_method": {"caveats": ["The constants are rough, as a strained cell's electrons converged only loosely."]}}, "run_times": {"this_calculation": ["r²SCAN relaxation in a fixed cell for the elastic constants, 5 runs (36 atoms, 432 k-points, spin-polarised): from 5.2 min (3 steps) to 33 min (5 steps) on 16 vCPUs, summing to 92 min.", "r²SCAN relaxation in a fixed cell for the elastic constants, 2 runs (36 atoms, 432 k-points, spin-polarised): 1.7 min (5 steps) and 3.1 min (6 steps) on one H100 GPU.", "r²SCAN relaxation in a fixed cell for the elastic constants, with its SCF unconverged, 2 runs (36 atoms, 432 k-points, spin-polarised, 1 step): 2.5 to 4.5 min each on one H100 GPU.", "Together these used 25 vCPU-hours and 12 min of an H100."]}}